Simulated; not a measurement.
{"formula": "Cr2(SO4)3", "space_group": "R-3", "property": "relaxed structure and ground state", "method": {"name": "vdW-DF-cx", "program": "VASP 6.6.1", "in_general": "The crystal is relaxed with density functional theory in VASP, a plane-wave PAW code, using vdW-DF-cx, a nonlocal van der Waals functional, with spin. DFT starts from a learned potential's guess (PET-MAD or PET-OMat) where that lies near the starting structure, and from the starting structure too where the guess goes far. A few collinear magnetic orders are tried wherever a moment survives, and the relaxation keeps the starting symmetry unless such an order lowers it. All this is at 0 K, for perfectly ordered crystals, without zero-point energy, spin–orbit coupling or a Hubbard U. VASP gives the energies, forces and stresses, and our own optimiser moves the atoms and the cell, with the stress corrected for the finite cutoff.", "caveats": ["This functional's exchange is a GGA's, which makes a magnetic insulator's gap far too narrow, or closes it. In our test rev-vdW-DF2 gave NiCl₂ 1.0 eV, where HSE06 gave 4.2."]}, "notes": ["This functional's exchange is a GGA's, which makes a magnetic insulator's gap far too narrow, or closes it. In our test rev-vdW-DF2 gave NiCl₂ 1.0 eV, where HSE06 gave 4.2."], "values": {"volume_Å3_per_atom": 12.3, "density_g_per_cm3": 3.11, "formation_energy_eV_per_atom": -1.541, "band_gap_eV": 1.84, "least_direct_gap_eV": 1.87, "magnetic_order": "antiferromagnetic", "net_spin_moment_μB_per_formula_unit": 0.0, "largest_atomic_spin_moment_μB": 2.37}, "structure": {"cell": {"a": 8.11, "c": 22.034}, "sites": [["Cr", "6c", 0, 0, 0.1433], ["Cr", "6c", 0, 0, 0.3483], ["S", "18f", 0.0021, 0.2906, 0.7493], ["O", "18f", 0.0064, 0.7999, 0.1915], ["O", "18f", 0.0426, 0.209, 0.088], ["O", "18f", 0.0904, 0.2281, 0.7016], ["O", "18f", 0.0922, 0.2303, 0.4001]], "relaxed_in": "vdW-DF-cx", "starting_structure": "a measured one from the Crystallography Open Database", "before_relaxation": {"space_group": "R-3", "cell": {"a": 8.124, "c": 21.944}, "sites": [["Cr", "6c", 0, 0, 0.1439], ["Cr", "6c", 0, 0, 0.3492], ["S", "18f", 0.0023, 0.2908, 0.7493], ["O", "18f", 0.0073, 0.8036, 0.1927], ["O", "18f", 0.0349, 0.2049, 0.0891], ["O", "18f", 0.0824, 0.2252, 0.7009], ["O", "18f", 0.0849, 0.2271, 0.4008]]}}, "measured": ["Measured at an unlisted temperature: a = 8.124 Å and c = 21.944 Å (Zeitschrift für Kristallographie 204, 57, 1993; COD 9011500). The relaxed volume is 0.1% larger. In the measured cell, the relaxed fractional coordinates put every atom within 0.06 Å of its measured place."], "notes_on_the_results": {"notes": ["Relaxed Cr₂(SO₄)₃: space group R-3, 34 atoms in the primitive cell, 12.30 Å³ per atom, 3.11 g/cm³", "Neighbours: Cr1 and Cr2 have 6 O at 1.95 to 1.99 Å [CrO₆ octahedron, angles 83 to 98°]. S has 4 O (3 at 1.48 and 1 at 1.50 Å). O1, O2, O3 and O4 have 1 S at 1.48 to 1.50 Å and 1 Cr at 1.95 to 1.99 Å (S–O–Cr 133 to 151°).", "Formation energy: −1.541 eV per atom, from antiferromagnetic bcc Cr (space group Im-3m), orthorhombic S₈ (space group Fddd) and O₂ molecules.", "Magnetism: antiferromagnetic, with no net moment. Spins are opposed in all of the Cr1–Cr2 pairs at 4.52 Å and in all of the Cr2–Cr2 pairs at 4.73 Å. The spins form alternating (012) layers, 2.4 to 3.5 Å apart. The moments within atomic spheres, whose radii are about 0.4 of each atom's shortest bond and so grow with it, are Cr1 ±2.36, Cr2 ±2.37 μB.", "This is the lowest state found from 14 collinear starts. On the structure relaxed from parallel spins, rougher runs with fewer k-points give the states these energies in meV per Cr, by the share of pairs that are opposed: this order (all of Cr1–Cr2 at 4.52 Å, all of Cr2–Cr2 at 4.73 Å and all of Cr1–Cr1 at 4.79 Å), −4.8; all of Cr1–Cr2 at 4.52 Å, 2/3 of Cr2–Cr2 at 4.73 Å and 2/3 of Cr1–Cr1 at 4.79 Å, −2.9; all of Cr1–Cr2 at 4.52 Å, 2/3 of Cr2–Cr2 at 4.73 Å and 1/3 of Cr1–Cr1 at 4.79 Å, −2.1; parallel, 0. With the full k-points, and relaxed only where that promised a gain, this state lies 4.7 meV per Cr below parallel spins. Relaxing this order promised next to no gain, so its structure is the one to which the parallel start relaxed. The list leaves out further states, from −1.0 up.", "Band gap (vdW-DF-cx): 1.84 eV, indirect, from the zone-boundary point k = (0.5, 0, 0.5) to the zone-boundary point k = (0, 0.5, 1). The least direct gap is 1.87 eV, at a point near k = (0, 0.38, 0.56). Here k is in the reciprocal axes of the conventional cell."]}, "run_times": {"this_calculation": ["The learned potential PET-OMat, first guess at the structure, which DFT may not use (34 atoms): 10 s on 4 vCPUs (AMD EPYC).", "VASP, vdW-DF-cx single point, 18 runs: from 69 s (34 atoms, 16 k-points, light settings) to 19 min (68 atoms, 16 k-points, spin-polarised, light settings) on 32 vCPUs, summing to 1.8 h.", "The learned potential PET-OMat, finite-difference Hessian to precondition DFT's relaxation (34 atoms): 10 s on 4 vCPUs (AMD EPYC).", "VASP, vdW-DF-cx relaxation (34 atoms, 16 k-points, spin-polarised, 6 steps): 13 min on 32 vCPUs (AMD EPYC).", "VASP, vdW-DF-cx single point with band energies (34 atoms, 4×4×4 k-mesh, bands at 88 k-points, spin-polarised): 22 min on 32 vCPUs (AMD EPYC).", "Together these used 75 vCPU-hours."]}}